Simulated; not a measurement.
{"formula": "EuAt2·2H2O", "space_group": "C2/c", "property": "relaxed structure and formation energy", "method": {"name": "r²SCAN", "program": "our DFT code", "known_error": "On compounds other than oxides and halides in our tests, it missed measured formation enthalpies by 0.06 eV per atom and volumes by 1.6% on average."}, "notes": ["DFT took every step of the relaxation. No distortion of lower symmetry was looked for, except any that an order of spins or orbitals brings, so the crystal may be unstable against one.", "The values with spin–orbit coupling rest on a further run, with no atom moved and the spins started along c. All the others leave it out. In our tests on six compounds, our DFT code and VASP differed by 0.01 eV per atom on average in the coupling's effect on the formation energy.", "The hull is built from a list of measured and predicted phases of these elements, in the same method. Most of those were relaxed by a learned potential and then loosely by DFT, which in a few left the potential's cell as it was.", "The formation energy leaves out zero-point energy, which matters with so much hydrogen.", "A label such as H1 counts that element's sites, in the structure's order.", "Our list of phases has no other structure of this formula, so none was compared.", "Nearly all the compounds of At from which the hull is built are copies of like elements' compounds, so a missing competing phase is likelier than usual.", "r²SCAN can make the volume of a compound of divalent Eu 5% too small. Spin–orbit coupling, left out unless a result names it, is strong in At. In our r²SCAN tests it raised four astatides' formation energies by 0.2 eV per At atom, lowered KAtF₄'s by as much, and narrowed the astatides' gaps by up to 0.9 eV.", "Astatine has no stable isotope, so this crystal is radioactive.", "Its two gaps alone don't show whether spin–orbit coupling has inverted the bands.", "With spin–orbit coupling a gap in r²SCAN is usually too narrow, unless the bands are inverted, so it needn't be nearer the real one than the gap without.", "r²SCAN can choose the wrong magnetic order, or give one to a crystal that really has none."], "caution": "Some of these results are doubtful; see the notes after them.", "values": {"formation_energy_eV_per_atom": -1.247, "energy_above_hull_meV_per_atom": 3, "band_gap_eV": 1.05, "gap_is_direct": true, "least_direct_gap_eV": 1.05, "density_g_per_cm3": 6.14, "volume_Å3_per_atom": 18.26, "magnetic_order": "ferromagnetic", "kind_of_order_is_decided_in_this_method": false, "net_moment_μB_per_formula_unit": 7.0, "formation_energy_with_spin_orbit_eV_per_atom": -1.198, "band_gap_with_spin_orbit_eV": 0.78, "dimensions_of_bonding": 3, "is_polar": false, "nearest_neighbours_Å": {"O–H": 0.98, "Eu–O": 2.71, "H–At": 2.71}, "neighbours": {"Eu": "4 O (2 at 2.71 and 2 at 2.72 Å) and 6 At (2 at 3.56, 2 at 3.63 and 2 at 3.96 Å)", "O": "2 H at 0.98 Å (104° apart) and 2 Eu at 2.71 and 2.72 Å (Eu–O–Eu 109°)", "H1": "1 O at 0.98 Å", "H2": "1 O at 0.98 Å", "At": "1 H at 2.71 Å and 3 Eu (1 at 3.56, 1 at 3.63 and 1 at 3.96 Å)"}, "lowest_mixture_of_other_formulas": [{"formula": "EuAt2·H2O", "space_group": "Pnma", "share_of_atoms": 0.667, "formation_energy_eV_per_atom": -1.353, "structure_is_by_analogy": true}, {"formula": "H2O", "space_group": "Cmc2_1", "share_of_atoms": 0.333, "formation_energy_eV_per_atom": -1.045, "structure_is_from": "the Materials Project"}], "energy_above_that_mixture_meV_per_atom": 3}, "structure": {"cell": {"a": 10.907, "b": 7.573, "c": 8.397, "beta": 108.57}, "sites": [["Eu", "4e", 0, 0.0919, 0.25], ["O", "8f", 0.0112, 0.1964, 0.9468], ["H", "8f", 0.0622, 0.273, 0.6091], ["H", "8f", 0.0865, 0.2713, 0.957], ["At", "8f", 0.2039, 0.4709, 0.3336]], "relaxed_in": "r²SCAN", "before_relaxation": {"source": "a guess, made by putting other elements into another crystal's structure, with its cell estimated from like compounds, by learned potentials and a fit to DFT's volumes", "space_group": "C2/c", "cell": {"a": 10.363, "b": 7.398, "c": 8, "beta": 108.54}, "sites": [["Eu", "4e", 0, 0.0962, 0.25], ["O", "8f", 0.0081, 0.2015, 0.9439], ["H", "8f", 0.0685, 0.279, 0.6191], ["H", "8f", 0.0846, 0.2801, 0.9541], ["At", "8f", 0.2038, 0.4738, 0.3355]]}}, "notes_on_the_results": {"notes": ["The lowest orders that were compared lie within 1 meV per magnetic atom of each other, so in this method the crystal would order only below about 10 K, if at all, unless other pairs of spins couple more strongly.", "Through its 4 O, Eu shares edges with 2 Eu. That count leaves out At.", "The formation energy is relative to distorted bcc Eu (antiferromagnetic in r²SCAN), O₂ molecules, H₂ molecules and solid At₂ (a calculated form, as the solid has never been made).", "The relaxed crystal is itself among the listed phases, one built by analogy with a form of BaO₂H₄I₂.", "The magnetic order is undecided, since the lowest states are too close to rank with confidence.", "The gap depends on the order: in r²SCAN and on the same k-points, another state, with opposed spins and no net moment, has a gap that is 0.14 eV wider.", "The band gap is direct, at Γ. Both edges of the gap belong to the majority spin. r²SCAN puts europium's filled 4f states too high, so the real gap may be much wider than r²SCAN's."]}, "run_times": {"relaxation_and_ground_state": ["Our DFT code, r²SCAN single point, 7 runs (18 atoms, spin-polarised): from 39 s (18 k-points, light settings) to 83 s (45 k-points) on 4 vCPUs (Intel Xeon), summing to 6.2 min.", "Our DFT code, r²SCAN single point, 10 runs (spin-polarised): from 13 s (36 atoms, 12 k-points, light settings) to 1.7 min (18 atoms, 144 k-points) on 16 vCPUs, summing to 7.2 min.", "Our DFT code, r²SCAN relaxation (18 atoms, 45 k-points, spin-polarised, 23 steps): 5.3 min on 16 vCPUs (Intel Xeon).", "Our DFT code, r²SCAN single point with band energies, 2 runs (18 atoms, 144 k-points, spin-polarised): 25 s (bands at 10 k-points) and 1.7 min (bands at 77 k-points) on 16 vCPUs.", "Our DFT code, r²SCAN single point with band energies (18 atoms, 18 k-points, bands at 11 k-points, spin-polarised): 62 s on 4 vCPUs (Intel Xeon).", "Our DFT code, r²SCAN+SOC single point with band energies, 2 runs (18 atoms, 18 k-points): 93 s (bands at 11 k-points) and 8.0 min (with a search for the band edges over many further k-points) on 16 vCPUs (Intel Xeon).", "Together these used 6.9 vCPU-hours."]}}